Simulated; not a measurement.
{"formula": "CaIn4SnS8", "space_group": "R3m", "property": "electric field gradients and quadrupole couplings", "method": {"name": "r²SCAN+rVV10", "program": "dft", "known_error": "In our tests on 74 crystals, 83 quadrupole couplings of various elements lay typically 10% from the measured ones, and within 25% four times in five, though small ones can be far off."}, "notes": ["The gradients are for atoms at rest. Vzz is the tensor's principal value of largest size. A coupling is the size of eQVzz/h, for the isotope's tabulated quadrupole moment Q (Stone, IAEA, INDC(NDS)-0833, 2021). A site's number counts its element's sites in the structure's order.", "Spin–orbit coupling is left out, which can move the gradients at and beside In and Sn. In our tests it moved some heavy elements' by next to nothing, and Bi's in Bi₂Se₃ by over half."], "caution": "Some of these results are doubtful; see the notes after them.", "values": {"sites": {"Ca": {"Vzz_1e21_V_per_m2": -0.84, "asymmetry": 0.0, "isotope": "43Ca", "quadrupole_coupling_size_MHz": 0.826, "highest_NQR_line_MHz": 0.177}, "In1": {"Vzz_1e21_V_per_m2": 2.49, "asymmetry": 0.0, "Vzz_axis": "along c (towards a neighbouring S)", "isotope": "115In", "quadrupole_coupling_size_MHz": 46.5, "highest_NQR_line_MHz": 7.75}, "In2": {"Vzz_1e21_V_per_m2": 3.27, "asymmetry": 0.03, "Vzz_axis": "at 81° to its shortest bond (to S)", "isotope": "115In", "quadrupole_coupling_size_MHz": 61.0, "highest_NQR_line_MHz": 10.2}, "Sn": {"Vzz_1e21_V_per_m2": -4.27, "asymmetry": 0.0}, "S1": {"Vzz_1e21_V_per_m2": 7.8, "asymmetry": 0.0, "isotope": "33S", "quadrupole_coupling_size_MHz": 13.1, "highest_NQR_line_MHz": 6.54}, "S2": {"Vzz_1e21_V_per_m2": -5.03, "asymmetry": 0.0, "isotope": "33S", "quadrupole_coupling_size_MHz": 8.44, "highest_NQR_line_MHz": 4.22}, "S3": {"Vzz_1e21_V_per_m2": -4.11, "asymmetry": 0.95, "isotope": "33S", "quadrupole_coupling_size_MHz": 6.9, "highest_NQR_line_MHz": 3.94}, "S4": {"Vzz_1e21_V_per_m2": 8.77, "asymmetry": 0.78, "isotope": "33S", "quadrupole_coupling_size_MHz": 14.7, "highest_NQR_line_MHz": 8.07}}}, "structure": {"cell": {"a": 7.86, "c": 19.383}, "sites": [["Ca", "3a", 0, 0, 0], ["In", "3a", 0, 0, 0.2425], ["In", "9b", 0.1698, 0.8302, 0.4569], ["Sn", "3a", 0, 0, 0.6286], ["S", "3a", 0, 0, 0.3799], ["S", "3a", 0, 0, 0.8626], ["S", "9b", 0.1537, 0.8463, 0.717], ["S", "9b", 0.1734, 0.8266, 0.1984]], "relaxed_in": "r²SCAN+rVV10", "starting_structure": "a calculated one from the Alexandria database"}, "ground_state": {"method": "r²SCAN+rVV10", "program": "dft", "energy_above_hull_meV_per_atom": 105, "magnetic_order": "none"}, "notes_on_the_results": {"notes": ["By Löwdin's projections, In1's p orbital along the axis of Vzz holds 0.50 electrons, and the two across it 0.48 each on average; In2's p orbital along the axis of Vzz holds 0.50 electrons, and the two across it 0.51 each on average. These counts move charge from anions to cations, so they compare only between sites with like neighbours, and to about 0.03 electron. In our tests an imbalance of under 0.2 electron followed the gradient poorly.", "At Ca, Sn, S1, S2, S3 and S4, a coarser mesh of k-points may change the gradient by up to a quarter, or by 0.04 × 10²¹ V/m² where it is small.", "Where the asymmetry is near 1, Vzz's sign and axis say little.", "The remaining notes are on the crystal's structure and ground state.", "The ground state's Fermi level lies about 1.6 eV above a gap of about 0.4 eV, with 2 electrons between them for every 14 atoms."]}, "run_times": {"this_property": ["r²SCAN+rVV10 single point with electric field gradients, 2 runs (14 atoms): 19 s (320 k-points) and 23 s (8×8×8 k-mesh) on 16 vCPUs (AMD EPYC).", "r²SCAN+rVV10 single point (14 atoms, 320 k-points): 22 s on 16 vCPUs (AMD EPYC).", "Together these used 17 vCPU-minutes."]}}